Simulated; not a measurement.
{"formula": "ZrI2", "space_group": "P2_1/m", "property": "point defect", "of": {"defect": "Te on I's site", "site": ["I", "2e", 0.9494, 0.25, 0.6466]}, "method": {"name": "r²SCAN+rVV10 supercell at one k-point, searched from several starting structures in PBEsol, corrected for its size, and set against HSE06's band edges", "program": "VASP 6.6.1, with our DFT code for the band edges and the permittivity, and pydefect 0.10.1 for the correction", "known_error": "Twenty-four acceptors' levels were 0.26 eV from measured ones on average, and mostly too deep; formation energies were 0.5 eV off for Schottky and Frenkel pairs, nearly all in halides, and a like calculation of neutral oxygen vacancies was 0.8 eV off."}, "notes": ["I₂ is taken as no richer than at 1000 K and 1 bar, and all else is at 0 K.", "Only the nearest neighbours are listed, so longer bonds may be left out."], "caution": "Some of these results are doubtful; see the notes after them.", "structure": {"cell": {"a": 6.863, "b": 3.75, "c": 15.07, "beta": 95.69}, "sites": [["Zr", "2e", 0.1866, 0.25, 0.497], ["Zr", "2e", 0.6877, 0.25, 0.0034], ["I", "2e", 0.1032, 0.25, 0.1092], ["I", "2e", 0.3877, 0.25, 0.8533], ["I", "2e", 0.5547, 0.25, 0.3908], ["I", "2e", 0.9494, 0.25, 0.6466]], "relaxed_in": "r²SCAN+rVV10", "starting_structure": "a measured one from the Crystallography Open Database"}, "values": {"host_band_gap_eV": 0.65, "stable_charges": [0, -1], "transition_levels": [{"charges": "0/-1", "above_valence_band_eV": 0.48, "below_conduction_band_eV": 0.17}], "formation_energy_with_fermi_level_at_valence_band_top_eV": {"0": 0.44, "-1": 0.92}, "formation_energy_with_fermi_level_in_mid_gap_eV": 0.44, "growth_for_these_energies": {"favours_the_defect": "most", "chemical_potentials_from_elements_at_0_K_eV": {"Te": -1.62, "I": -1.31}, "in_equilibrium_with": ["solid ZrI₃ from the Materials Project", "solid ZrTe from the Materials Project"]}, "unpaired_electrons": {"0": 1, "-1": 0}, "capture_of_a_carrier": {"charge_before": -1, "captures": "hole", "zero_phonon_line_eV": 0.48, "relaxation_energy_eV": 0.1, "mean_phonon_energy_meV": 16, "huang_rhys_factor": 6.3, "classical_barrier_to_nonradiative_capture_eV": 0.37, "emission_peak_if_radiative_eV": 0.38, "emission_width_at_300_K_eV": 0.17}}, "ground_state": {"method": "r²SCAN+rVV10", "program": "our DFT code", "energy_above_hull_meV_per_atom": 0, "magnetic_order": "none"}, "notes_on_the_results": {"notes": ["Charges from +1 to −1 were calculated, in a supercell of 48 atoms whose images lie 10.2 Å apart. There, at one mean-value k-point, away from Γ, VASP relaxed ten defect structures with PBEsol, and then, with r²SCAN+rVV10, the best at each charge that the defect held. A relaxation stops, often at its first step in the second functional, once it is predicted to gain under 4 meV more in the first or 8 meV in the second, and that gain is counted. One that runs out of steps may have up to 50 meV left. The size correction (after Kumagai and Oba) uses a static permittivity taken as 5 to 25 by axis. In our DFT code's perturbation theory with r²SCAN a polar vibration is too near zero in frequency to fix the permittivity, and that vibration is taken as real and very soft. That functional gives this crystal a direct gap of only 0.40 eV, so the permittivity is a rough one, from a coarse k-mesh that avoids the points of high symmetry. Of three sites it is on the one that is lowest at a charge of −1, by 0.05 and 0.21 eV in PBEsol. Its other charges were started only there, and on another site its levels may differ. Of the four sites that I has, only three were calculated.", "Aligned by the mean electrostatic potential, HSE06's valence-band top lies 0.23 eV below r²SCAN+rVV10's, and its conduction-band bottom 0.14 eV above r²SCAN+rVV10's, whose gap is 0.28 eV with the supercell's settings. These values leave out spin–orbit coupling, which hardly changes the ground state's gap. Unless it is said below, a deep level stays put while those edges move, so its depth changes by that edge's shift.", "At a charge of −1, it has 3 Zr at 2.87 Å, where I had 3 Zr at 2.91 to 2.94 Å. At a charge of 0, with one unpaired electron and 39% of the atoms' spin on one Zr, it has 3 Zr at 2.84 to 2.86 Å, where I had 3 Zr at 2.91 to 2.94 Å.", "At a charge of −1 the defect can capture a hole from the valence-band top, which frees 0.48 eV. The atoms then move, by 2.3 amu^½ Å in mass-weighted distance, and give 0.10 eV to phonons, so the emission peaks at 0.38 eV. By the forces that set off that motion, the phonons' mean energy is 16 meV, and so the Huang–Rhys factor is 6.3. That makes the band 0.09 eV wide at half its height in the cold, and 0.17 eV at 300 K. The two states' parabolas cross 0.37 eV up, which is the classical barrier to capture without light. Any error in HSE06's gap passes into these energies. Stiff modes rule the phonons' mean energy, so the Huang–Rhys factor is a lower bound. In our tests in GaN, this method's emission peaks were 0.15 to 0.9 eV too low.", "These numbers aren't settled, and are only for information. With the Fermi level at the valence-band top, the formation energy came out at 1.00 eV at a charge of +1.", "The remaining notes are on the crystal's structure and ground state.", "In r²SCAN+rVV10, a gap as narrow as this crystal's is often half the real one, or less."]}, "run_times": {"this_property": ["Our DFT code, r²SCAN single point, 2 runs (12 atoms): 16 s (24 k-points) and 30 s (100 k-points) on 4 vCPUs (AMD EPYC).", "Our DFT code, r²SCAN single point with band energies (12 atoms, 60 k-points, bands at 126 k-points): 21 s on 16 vCPUs (AMD EPYC).", "Our DFT code, r²SCAN single point with band energies, 2 runs (12 atoms, 60 k-points): 29 s (bands at 24 k-points) and 29 s (bands at 15 k-points) on 4 vCPUs (AMD EPYC).", "Our DFT code, HSE06 single point with band energies, 3 runs (12 atoms, 40 k-points): from 3.2 min (bands at 9 k-points) to 3.4 min (bands at 8 k-points) on 32 vCPUs (AMD EPYC), summing to 9.8 min.", "Our DFT code, r²SCAN single point with band energies (12 atoms, 70 k-points, bands at 4 k-points): 17 s on 4 vCPUs (AMD EPYC).", "Our DFT code, r²SCAN DFPT permittivity and Born charges with their ground state (12 atoms, 24 k-points): 4.2 min on 16 vCPUs (AMD EPYC).", "Our DFT code, r²SCAN DFPT Γ-point phonons with their ground state (12 atoms, 24 k-points): 13 min on 16 vCPUs (AMD EPYC).", "pydefect, finite-size charge corrections, 11 runs: 2 to 3 s each on 4 vCPUs, summing to 27 s.", "Its runs, timed or not, include those on the perfect crystal, and any on an element, but not those behind its hull of competing phases."]}}